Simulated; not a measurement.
{"formula": "LuTaO4", "space_group": "C2/c", "property": "thermal expansion", "method": {"name": "the quasi-harmonic approximation to first order (Grüneisen's relation), by finite displacements in r²SCAN", "program": "The DFT code for the forces and stresses, with our own scripts for the phonons and their sums", "known_error": "In our test of r²SCAN on 31 insulators without moments, mostly simple and all bonded in three dimensions, the mean coefficient near 300 K was typically 9% from the measured one, and nine in ten were within 20%, while the seven whose axes were compared, all uniaxial, were typically 1 × 10⁻⁶/K off along an axis and 4 at worst, which a crystal that expands more may exceed."}, "notes": ["The phonons are frozen waves at 4 special wavevectors, in supercells of up to 24 atoms, with the crystal pulled and pushed by up to 0.8%.", "The modes and the stiffness are kept as at 0 K, so above 300 K a real crystal's coefficient usually rises further than these do.", "The full quasi-harmonic approximation, which lets the crystal soften as it swells, tends to overshoot in insulators. Here the full approximation takes each frequency as a straight line in the strain. In our test on seven cubic crystals, a fifth to a third of its rise over the first-order value came from that simplification.", "The listed modes are at the volume of 0 K, and their Grüneisen parameters are for pressure from all sides. A single mode's is less sure than a group's, above all at a low frequency.", "Left out are defects, melting and other changes of phase, and any anharmonicity beyond the modes' shift with strain.", "A mean coefficient is over the directions, and at one temperature unless a range is named. The bulk moduli are Reuss's bound. Those at 0 and 300 K are the static lattice's at those temperatures' volumes, so they have only the softening that comes from swelling. The modes are grouped by frequency, and their Grüneisen parameters are weighted by heat capacity. Those, the thermal pressures and any compliances are at the volume of 0 K with zero-point motion, and the mean coefficient is the thermal pressure over three times the modulus there.", "Wavevectors q are in the reciprocal axes of the conventional cell. After ≡ comes the shortest equivalent one.", "The values leave out spin–orbit coupling.", "The remaining notes are on the crystal's structure and ground state.", "In a wide-gap oxide of Ti, V, Nb, Ta, Mo or W, the gap in r²SCAN is typically 0 to 15% below the measured edge of absorption, by our tests."], "caution": "Some of these results are doubtful; see the notes after them.", "values": {"mean_linear_expansion_at_300_K_1e-6_per_K": 7.4, "expansion_by_axis_at_300_K_1e-6_per_K": {"a": 17.0, "b": 8.7, "c": 7.3}, "principal_expansions_at_300_K_1e-6_per_K": [-3.5, 8.7, 17.2], "mean_linear_expansion_by_temperature_1e-6_per_K": {"100 K": 3.8, "200 K": 6.2, "300 K": 7.4, "400 K": 8.1, "500 K": 8.4, "700 K": 8.7, "1000 K": 8.9, "1300 K": null}, "mean_linear_expansion_from_300_to_1000_K_1e-6_per_K": 8.5, "fully_quasi_harmonic_expansion_at_300_K_1e-6_per_K": 7.9, "mean_gruneisen_parameter_at_300_K": 1.41, "mean_frequency_by_third_of_the_modes_cm-1": {"lowest": 126, "middle": 323, "highest": 631}, "gruneisen_parameter_by_third_of_the_modes": {"lowest": 1.7, "middle": 1.3, "highest": 1.0}, "part_of_mean_expansion_by_third_of_the_modes_1e-6_per_K": {"lowest": 3.9, "middle": 2.4, "highest": 1.2}, "thermal_pressure_at_300_K_MPa_per_K": 3.7, "zero_point_swelling_percent_of_volume": 0.59, "volume_at_300_K_Å3_per_atom": 11.95, "density_at_300_K_g_per_cm3": 9.72, "static_bulk_modulus_GPa": 172, "bulk_modulus_at_0_K_GPa": 168, "bulk_modulus_at_300_K_GPa": 164, "heat_capacity_at_constant_pressure_at_300_K_J_per_K_mol_atoms": 19.2, "specific_heat_at_300_K_J_per_g_K": 0.274, "calculated_wavevectors": [{"at": "q = (1, 0, 0) ≡ (0, 1, 0)", "percent_of_zone": 25.0, "modes_as_cm-1_and_gruneisen_parameter": [[59, 4.5], [62, 0.9], [88, 1.3], [91, 1.1], [94, 2.1], [123, 2.5], [129, 2.8], [132, 2.0], [147, 2.0], [149, 0.6], [154, 2.5], [165, 2.7], [188, -0.22], [197, 0.86], [248, 1.6], [269, 1.41], [279, 1.74], [289, 2.01], [315, -0.24], [344, 0.82], [413, 1.55], [420, 1.26], [431, 1.72], [438, 1.0], [440, 1.41], [455, 1.32], [499, 1.42], [525, 1.23], [550, 0.84], [665, 0.87], [674, 0.97], [701, 0.74], [711, 0.88], [715, 0.73], [825, 0.61], [826, 0.64]]}, {"at": "q = (1/2, 1/2, 0)", "percent_of_zone": 25.0, "modes_as_cm-1_and_gruneisen_parameter": [[73, 2.3], [86, 1.5], [98, 1.9], [100, 1.4], [111, 1.6], [133, 1.4], [135, 1.9], [145, 1.9], [155, 2.3], [161, 2.6], [164, 1.0], [186, 1.45], [205, 2.38], [221, -0.02], [226, 1.1], [272, 0.31], [292, 1.5], [315, 1.6], [327, 1.91], [354, 1.1], [379, 1.48], [385, 1.4], [420, 1.13], [421, 1.61], [451, 1.29], [464, 1.36], [484, 1.15], [501, 1.31], [613, 0.8], [643, 1.03], [648, 0.79], [652, 0.84], [725, 0.75], [764, 0.68], [817, 0.63], [818, 0.62]]}, {"at": "q = (1/2, 1/2, 1/2)", "percent_of_zone": 25.0, "modes_as_cm-1_and_gruneisen_parameter": [[68, 0.0], [87, 2.9], [93, 1.4], [108, 2.0], [119, 1.8], [124, 1.3], [135, 1.6], [145, 1.6], [155, 2.4], [157, 1.7], [174, 1.29], [175, 1.57], [226, -0.75], [244, 1.85], [254, 0.1], [281, 1.91], [315, 1.28], [318, 1.5], [327, 1.68], [352, 1.41], [366, 1.28], [378, 1.09], [391, 1.54], [443, 1.3], [456, 1.08], [472, 1.47], [487, 1.28], [499, 1.43], [606, 0.87], [612, 0.86], [660, 0.88], [667, 0.83], [689, 0.82], [793, 0.56], [803, 0.68], [840, 0.65]]}, {"at": "q = (1, 0, 1/2)", "percent_of_zone": 25.0, "modes_as_cm-1_and_gruneisen_parameter": [[84, 1.8], [84, 1.8], [98, 1.8], [98, 1.8], [113, 1.3], [113, 1.3], [124, 1.8], [124, 1.8], [172, 1.24], [172, 1.24], [194, 1.97], [194, 1.97], [235, 0.25], [235, 0.25], [257, 1.55], [257, 1.55], [338, 1.86], [338, 1.86], [358, 1.37], [358, 1.37], [364, 1.76], [364, 1.76], [422, 1.1], [422, 1.1], [464, 1.28], [464, 1.28], [489, 1.2], [489, 1.2], [608, 0.93], [608, 0.93], [652, 0.81], [652, 0.81], [734, 0.74], [734, 0.74], [822, 0.61], [822, 0.61]]}]}, "measured": ["Measured on LuTaO4 (phase not stated): density 9.75 g/cm³.", "Measured on LuTaO4 (P2/c): volume 11.92 Å³/atom (diffraction)."], "structure": {"cell": {"a": 6.918, "b": 10.831, "c": 5.025, "beta": 131.04}, "sites": [["Lu", "4e", 0, 0.1314, 0.25], ["Ta", "4e", 0, 0.6033, 0.25], ["O", "8f", 0.1612, 0.2887, 0.6608], ["O", "8f", 0.246, 0.4684, 0.2173]], "relaxed_in": "r²SCAN", "starting_structure": "a calculated one from the Materials Project"}, "ground_state": {"method": "r²SCAN", "program": "dft", "energy_above_hull_meV_per_atom": 0, "magnetic_order": "none"}, "notes_on_the_results": {"notes": ["As a check, a set that samples the zone more coarsely (one special wavevector, in a supercell of 24 atoms) gives a mean coefficient of 7.5 × 10⁻⁶/K and a mean Grüneisen parameter of 1.43, both at 300 K. In one direction the two sets' coefficients differ by up to 0.7 × 10⁻⁶/K. Both sets were chosen by the learned potential PET-MAD, which gives 8.1 × 10⁻⁶/K for the mean coefficient at 300 K, on a structure that the potential relaxed and DFT didn't.", "By 1300 K its length in one direction has changed by over 1.7%, beyond which this first-order theory isn't trusted. At face value, and if the crystal stays solid, its mean coefficient is 9.0 × 10⁻⁶/K at 1300 K, which isn't counted as a result.", "In the coarser set of wavevectors, the Grüneisen parameters of the groups of modes differ by up to 0.03, and their mean frequencies by up to 2%.", "Modes with a negative Grüneisen parameter cancel under 1% of what the rest adds to the mean coefficient. In the coarser set that share is 0%.", "In so low a symmetry the expansion's principal directions needn't be the cell's axes. That of the lowest coefficient lies at 85° to a, 90° to b and 46° to c, and that of the highest at 5° to a, 90° to b and 44° to c. At the rate that holds at 300 K, β changes by +0.70° for each 1000 K.", "In DFT the crystal has no imaginary mode at the wavevectors that were calculated for these numbers, near the volume that zero-point motion gives it. It is stable throughout the zone in the learned potential PET-MAD, on a structure that the potential relaxed and DFT didn't. But in the learned potential PET-OMat, which relaxes the structure in place of DFT, the crystal has an imaginary mode of 32i cm⁻¹ at rest or under a slight strain. None of the distortions that DFT tried, which a separate search in learned potentials chose and which were frozen in with nothing relaxed, lowers its energy by as much as 0.3 meV per atom. If it has a very soft mode after all, so few wavevectors miss what that adds.", "A separate calculation of its harmonic spectrum, by frozen waves, found no imaginary mode at its own wavevectors."]}, "run_times": {"this_property": ["The learned potential PET-MAD, relaxation, and quasi-harmonic phonons in supercells (12-atom unit cell): 3.9 min on 4 vCPUs (AMD EPYC).", "The learned potential PET-OMat, relaxation, and quasi-harmonic phonons in supercells (12-atom unit cell): 2.6 min on 4 vCPUs (AMD EPYC).", "The learned potential PET-MAD, search for soft phonons and shears in small supercells, with nothing relaxed (12-atom unit cell, 6 irreducible q-points): 37 s on 4 vCPUs (AMD EPYC).", "The learned potential PET-OMat, search for soft phonons and shears in small supercells, with nothing relaxed (12-atom unit cell, 6 irreducible q-points): 27 s on 4 vCPUs (AMD EPYC).", "r²SCAN single point, 7 runs: from 12 s (12 atoms, 288 k-points) to 39 s (24 atoms, 144 k-points) on 16 vCPUs (Intel Xeon), summing to 2.9 min.", "r²SCAN single point, 488 runs: from 11 s (12 atoms, 160 k-points) to 92 s (24 atoms, 40 k-points) on 4 vCPUs (Intel Xeon), summing to 6.1 h.", "Together these used 26 vCPU-hours."]}}